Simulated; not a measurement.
{"formula": "Ni3Al", "space_group": "Pm-3m", "property": "the elastic constants, and the bulk, shear and Young's moduli", "method": {"name": "small strains, starting from the crystal as relaxed in vdW-DF-cx", "program": "VASP 6.6.1", "run_in": "vdW-DF-cx", "as_run": ["VASP strained the relaxed crystal, in vdW-DF-cx."], "in_general": "The cell is strained slightly along each independent direction, its atoms are relaxed, and the elastic constants are read from the stresses, in the ground state's own method and magnetic order. The moduli are Hill's means for a dense polycrystal at 0 K. They say how a perfect crystal gives at first, and nothing of when it yields or breaks. Our DFT code, VASP or ABINIT gives the forces and stresses, and our own scripts fit the constants to them. Outside our DFT code they also relax the atoms, and they correct VASP's stress for its cutoff."}, "notes": ["VASP strained the relaxed crystal, in vdW-DF-cx."], "values": {"bulk_modulus_in_GPa": 199, "shear_modulus_in_GPa": 94, "Young's_modulus_in_GPa": 244}, "structure": {"cell": {"a": 3.529}, "sites": [["Ni", "3c", 0, 0.5, 0.5], ["Al", "1a", 0, 0, 0]], "relaxed_in": "vdW-DF-cx", "starting_structure": "a calculated one from the Materials Project"}, "notes_on_the_results": {"notes": ["Elastic constants in GPa (atoms relaxed under strains of about 2%): C₁₁ = 268, C₁₂ = 164, C₄₄ = 141.", "A polycrystal, by Hill's mean: bulk modulus 199 GPa, shear modulus 94.4 GPa, Young's modulus 244 GPa, Poisson's ratio 0.30."]}, "run_times": {"this_calculation": ["The learned potential PET-OMat, finite-difference Hessian to precondition DFT's relaxation, 3 runs (4 atoms): 1 s each on 4 vCPUs (AMD EPYC), summing to 3 s.", "VASP, vdW-DF-cx relaxation in a fixed cell for the elastic constants, 3 runs (4 atoms, 21×21×21 k-mesh, spin-polarised, 1 step): 98 s to 15 min each on 16 vCPUs, summing to 28 min.", "Together these used 7.5 vCPU-hours."]}}